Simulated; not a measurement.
{"formula": "Ca2SF2", "space_group": "P-3m1", "property": "lattice thermal conductivity", "of": {"temperature_K": 300}, "method": {"name": "the phonons' Boltzmann equation with three-phonon, four-phonon and isotope scattering, and wave-like tunnelling between branches, on forces from r²SCAN", "program": "The DFT code, phono3py 4.13 and FourPhonon 1.3, with our own scripts for the force constants", "known_error": "In our test of r²SCAN near 300 K on 44 crystals that are bonded in three dimensions, it lay typically 13% above single crystals' measured values and 50% above polycrystals', and one in ten was off by a factor of 2."}, "notes": ["The crystal is taken as perfectly ordered, and any mixing of its elements on one kind of site, as in a solid solution, would usually lower the conductivity, and greatly if their masses differ widely.", "The conductivity is a mean over directions, for the perfect lattice as it is at 0 K, whether or not that survives to this temperature.", "The force constants were fitted to the forces in 114 randomly displaced supercells, with Born charges found by perturbation theory with r²SCAN.", "The strongest bonds set the cubic forces' share, which says little of a loosely held atom.", "The carriers' medians are weighted by the heat that each mode carries, and that of the free path needn't be the product of the other two. These medians follow whichever modes still carry the heat, so more scattering can raise them.", "Branches are counted from the lowest at each wavevector.", "The phonons' mesh has 2,601 wavevectors, and a listed mode's share of the heat is that of all its equivalent wavevectors together. The modes nearest Γ also stand for the longer waves that the mesh misses, so their shares, and those of the lowest frequencies, depend on the mesh.", "Tunnelling between branches is in the conductivity, and is left out of the shares of the heat and of the medians.", "Wavevectors q are in the reciprocal axes of the conventional cell.", "The remaining notes are on the crystal's structure and ground state.", "The gap in r²SCAN is typically 20 to 30% too narrow, by our tests."], "values": {"conductivity_W_per_m_K": 6.6, "conductivity_by_axis_W_per_m_K": {"a": 6.1, "b": 6.1, "c": 7.7}, "isotopically_pure_conductivity_W_per_m_K": 6.7, "conductivity_in_100_nm_grains_W_per_m_K": 5.2, "conductivity_by_axis_within_one_100_nm_grain_W_per_m_K": {"a": 4.9, "b": 4.9, "c": 6.0}, "frequency_below_which_heat_is_carried_in_100_nm_grains_cm-1": {"50%": 124, "90%": 239}, "percent_of_heat_by_the_lowest_three_branches_in_100_nm_grains": 67, "lattice_thermal_diffusivity_mm2_per_s": 3.1, "isochoric_heat_capacity_MJ_per_m3_K": 2.16, "heat_carriers": {"median_free_path_nm": 13, "median_speed_km_per_s": 3.5, "median_lifetime_ps": 3.4, "percent_of_heat_capacity_that_carries_half_the_heat": 3.1}, "frequency_below_which_heat_is_carried_cm-1": {"50%": 106, "90%": 228}, "percent_of_heat_by_frequency_cm-1": {"0 to 50": 20, "50 to 100": 26, "100 to 150": 27, "150 to 200": 13, "200 to 250": 8, "250 to 300": 4, "over 300": 1}, "percent_of_heat_by_branch": {"1": 24, "2": 25, "3": 24, "4": 4, "5": 7, "6": 2, "7 to 15": 13}, "modes_that_carry_the_most_heat": [{"branch": 2, "at": "q = (0, 1/17, 1/9)", "equivalent_wavevectors": 6, "frequency_cm-1": 32, "speed_km_per_s": 3.9, "lifetime_ps": 78, "percent_of_heat": 3.3}, {"branch": 3, "at": "q = (1/17, 0, 0)", "equivalent_wavevectors": 6, "frequency_cm-1": 37, "speed_km_per_s": 6.3, "lifetime_ps": 21, "percent_of_heat": 2.7}, {"branch": 3, "at": "q = (1/17, 0, 1/9)", "equivalent_wavevectors": 6, "frequency_cm-1": 56, "speed_km_per_s": 6.8, "lifetime_ps": 16, "percent_of_heat": 2.1}, {"branch": 1, "at": "q = (1/17, 0, 0)", "equivalent_wavevectors": 6, "frequency_cm-1": 21, "speed_km_per_s": 3.6, "lifetime_ps": 45, "percent_of_heat": 1.8}, {"branch": 3, "at": "q = (0, 0, 1/9)", "equivalent_wavevectors": 2, "frequency_cm-1": 39, "speed_km_per_s": 6.8, "lifetime_ps": 31, "percent_of_heat": 1.7}, {"branch": 2, "at": "q = (1/17, 0, 0)", "equivalent_wavevectors": 6, "frequency_cm-1": 25, "speed_km_per_s": 4.2, "lifetime_ps": 26, "percent_of_heat": 1.5}, {"branch": 3, "at": "q = (1/17, 1/17, 1/9)", "equivalent_wavevectors": 12, "frequency_cm-1": 77, "speed_km_per_s": 6.5, "lifetime_ps": 5.7, "percent_of_heat": 1.1}, {"branch": 1, "at": "q = (1/17, 0, 1/9)", "equivalent_wavevectors": 6, "frequency_cm-1": 30, "speed_km_per_s": 3.6, "lifetime_ps": 28, "percent_of_heat": 1.0}], "heat_capacity_weighted_anharmonic_linewidth_percent_of_frequency": 2.2, "cubic_forces_at_classical_thermal_displacements_percent_of_harmonic": 19, "four_phonon_percent_of_heat_carrying_phonons_scattering": 12, "tunnelling_percent_of_conductivity": 5}, "structure": {"cell": {"a": 3.916, "c": 6.498}, "sites": [["Ca", "2d", "1/3", "2/3", 0.2585], ["S", "1a", 0, 0, 0], ["F", "2d", "1/3", "2/3", 0.6185]], "relaxed_in": "r²SCAN", "starting_structure": "a calculated one, made by putting other elements into a structure from the Materials Project or the Crystallography Open Database and relaxing it with the learned potential PET-OMat"}, "ground_state": {"method": "r²SCAN", "program": "dft", "energy_above_hull_meV_per_atom": 35, "magnetic_order": "none"}, "notes_on_the_results": {"notes": ["The conductivity would be 18% higher without four-phonon scattering, and 1% lower in the relaxation-time approximation.", "Our own correction for the longest sound waves, which phono3py's mesh samples poorly, gives 7% of the conductivity.", "The grains' walls are taken to scatter every phonon. The conductivity in grains includes 0.31 W/(m K) of tunnelling, which was calculated again with the walls' scattering added to the modes' widths. The values by axis within one grain include tunnelling.", "Tunnelling isn't calculated again for the mean values without four-phonon scattering and with one isotope of each element, but is held at 0.30 W/(m K).", "By the fitted force constants, the lowest optical mode at Γ is 158 cm⁻¹, moving the atoms mostly perpendicular to c, with 92% of its kinetic energy on Ca; and the lowest mode of the waves that double the cell, at A, is 93 cm⁻¹, moving the atoms mostly perpendicular to c, with 62% of its kinetic energy on Ca and 31% on S. A mode can be low because its atoms are heavy, so these shares needn't show which atom is held most loosely.", "A separate calculation of its harmonic spectrum, by frozen waves, found no imaginary mode at its own wavevectors."]}, "run_times": {"this_property": ["Drawing of randomly displaced supercells: 1 s on 4 vCPUs (AMD EPYC).", "r²SCAN single point, 118 runs: from 5 s (20 atoms, 2×2×2 k-mesh) to 23 s (30 atoms, 18 k-points) on 4 vCPUs (AMD EPYC), summing to 19 min.", "r²SCAN DFPT permittivity and Born charges with their ground state (5 atoms, 144 k-points, further k-points of its own for the field's response): 6 s on 4 vCPUs (AMD EPYC 9R45).", "phono3py and FourPhonon, phonon Boltzmann transport with three-phonon scattering and randomly sampled four-phonon processes, after a fit of force constants to given forces (5 atoms, 2,601 three-phonon q-points): 3.1 min on 16 vCPUs (AMD EPYC).", "Together these used 2.1 vCPU-hours."]}}